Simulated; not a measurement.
{"formula": "La2Rh2Sb", "space_group": "P4/mbm", "property": "Mössbauer parameters", "of": {"nucleus": "121Sb"}, "method": {"name": "r²SCAN", "program": "dft", "known_error": "In our tests its isomer shifts missed 16 measured ones by 0.5 mm/s on average, and its quadrupole couplings missed 83 measured ones of various elements, three of them Sb's, by 10% in the median."}, "notes": ["The parameters are for atoms at rest. Velocities are for the γ ray of 37.13 keV. The coupling is eQVzz, for the ground level's tabulated quadrupole moment Q of −543 mb (Stone, IAEA, INDC(NDS)-0833, 2021).", "The isomer shift is against InSb, from the density at the nucleus by a straight line that is fitted to the measured shifts of 16 sites. In our tests that line put InSb itself at +0.47 mm/s, and not at zero. How well it ranks similar crystals hasn't been tested.", "Spin–orbit coupling is left out, which can move the gradients at and beside Sb. In our tests it moved some heavy elements' by next to nothing, and Bi's in Bi₂Se₃ by over half."], "values": {"sites": {"Sb": {"isomer_shift_mm_per_s": 1.0, "quadrupole_coupling_mm_per_s": 6.84, "Vzz_1e21_V_per_m2": -15.6, "asymmetry": 0, "Vzz_axis": "along c"}}}, "structure": {"cell": {"a": 7.541, "c": 4.087}, "sites": [["La", "4g", 0.1771, 0.6771, 0], ["Rh", "4h", 0.3655, 0.8655, 0.5], ["Sb", "2b", 0, 0, 0.5]], "relaxed_in": "r²SCAN", "starting_structure": "a calculated one from the Alexandria database"}, "ground_state": {"method": "r²SCAN", "program": "dft", "energy_above_hull_meV_per_atom": 128, "magnetic_order": "none"}, "notes_on_the_results": {"notes": ["By Löwdin's projections, Sb's valence shell holds 1.53 s and 3.53 p electrons, of which the p orbital along the axis of Vzz holds 1.27 electrons, and the two across it 1.13 each on average. These counts move charge from anions to cations, so they compare only between sites with like neighbours, and to about 0.03 electron. In our tests an imbalance of under 0.2 electron followed the gradient poorly. In a few test crystals an s electron was worth about −19 mm/s of shift, and a p electron +1.", "The remaining notes are on the crystal's structure and ground state.", "Another structure of this formula, one from Alexandria in space group Immm, lies 60 meV per atom below the crystal."]}, "run_times": {"this_property": ["r²SCAN single point with electric field gradients (10 atoms, 1,664 k-points): 28 s on 16 vCPUs (Intel Xeon).", "r²SCAN single point with electric field gradients (10 atoms, 784 k-points): 64 s on 4 vCPUs (Intel Xeon).", "r²SCAN single point (10 atoms, 384 k-points): 45 s on 4 vCPUs (Intel Xeon).", "Together these used 15 vCPU-minutes."]}}